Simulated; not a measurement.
{"material": "amorphous Hf₃₁Nb₂₅W₂₃Zr₂₁ oxide", "nominal_atomic_percent": {"Hf": 9.24, "Nb": 7.45, "O": 70.19, "W": 6.86, "Zr": 6.26}, "how_its_cells_were_made": "The learned potential PET-MAD-S 1.6 cooled 6 melts of about 101 atoms (starting temperature 3900 to 4400 K) at 86 to 97 K/ps, with its pressure corrected to DFT's, to 45% of their starting temperature, and then to 300 K in a few ps. VASP, in r²SCAN+rVV10 without spin, then relaxed each glass's atoms and volume at 0 K. Springs kept the hot anions from pairing. So fast a quench leaves more disorder than a real glass has, and the composition may really crystallise or unmix.", "cells": 6, "density": {"method": "The volume that VASP's r²SCAN+rVV10 gave after the learned potential's quench.", "known_error": "It was 4% from the measured density (root mean square) in 45 oxide glasses and dense films.", "caution": "Some of these results are doubtful; see the notes after them.", "g_per_cm3": 6.21, "notes_on_the_results": {"caution": ["In cell 2, 7.5% of the volume lies over 2.2 Å from any atom, where another cell of this glass has 0%. Such holes can put the density, the conductivity and the dielectric constants far under a dense film's."]}}, "thermal_conductivity": {"method": "Calculated by the harmonic theory of Allen and Feldman, in r²SCAN+rVV10 without spin, by our plane-wave PAW DFT code. That relaxed each cell's atoms again at its volume, to 0.003 eV/Å, and found its force constants by perturbation theory, at 500 eV and Γ. They were interpolated to 4×4×4 wavevectors, with the long-ranged forces of the Born charges. A mode's diffusivity sums its couplings to the others by the heat flux, and we gave that sum's delta function a Gaussian's standard deviation of 1.1 meV, which is four spacings of the lower half of the modes. The modes have Bose–Einstein statistics, and the structure is frozen at every temperature. Anharmonicity, the long free paths of sound waves, any electrons' heat and a film's interfaces are left out.", "known_error": "It usually reads low, and it failed its check on films. For about 55 bulk oxide glasses at room temperature, it gave a median 0.8 of the measured value, and 0.65 to 1.1 for eight in ten. About a quarter of those were measured as diffusivities, which we multiplied by our own heat capacities. For 19 oxide and nitride films the median was 0.8 too, but that range was 0.5 to 1.6, and it predicted the changes between one laboratory's films no better than assuming none. In–Zn and In–Ga–Zn oxides read 0.45 to 0.75, and no oxide of Hf or Zr could be checked. Other temperatures are nearly unchecked, and the cold values can be much lower still, as Si₃N₄'s was at 100 K.", "numerical_tests": "In tests on three to fourteen oxide cells each, other k-points, a higher cutoff or HSE06 moved the value at 300 K by under 2%. Twice the atoms moved Al₂O₃'s by 2%, and SiO₂'s by −1 ± 8%. VASP's force constants, with our own sum, agreed within 3% in two cells.", "at_300_k_w_per_m_k": 0.646, "its_standard_error_over_the_cells": 0.03, "by_cell_at_300_k_w_per_m_k": {"1": 0.668, "2": 0.488, "3": 0.69, "4": 0.694, "5": 0.687, "6": 0.648}, "thermal_diffusivity_at_300_k_mm2_per_s": 0.297, "by_temperature_w_per_m_k": {"100 K": 0.329, "150 K": 0.445, "200 K": 0.532, "250 K": 0.597, "300 K": 0.646, "400 K": 0.71, "500 K": 0.748, "600 K": 0.771}}, "minimum_thermal_conductivity": {"method": "Cahill and Pohl's formula, for comparison, with the speeds of sound from Voigt's averages of VASP's r²SCAN+rVV10 elastic constants. For those a learned potential proposed how the ions follow a strain.", "known_error": "For about 75 oxides and nitrides, the value at 300 K was a median 1.0 times the measured one, and 0.7 to 1.6 for eight in ten. Such cells' Young's moduli average about a fifth under the measured ones, so the speeds are probably a tenth low.", "longitudinal_and_transverse_speeds_km_per_s": [4.22, 2.31], "at_300_k_w_per_m_k": 0.78, "at_high_temperature_w_per_m_k": 0.84}, "thermodynamics": {"method": "Our harmonic sums over the same r²SCAN+rVV10 modes of our DFT code, at constant volume.", "known_error": "They weren't checked against measurements. They leave out anharmonicity, expansion, the glass transition and the configurational entropy.", "heat_capacity_j_per_g_k": {"100 K": 0.15, "150 K": 0.221, "200 K": 0.276, "250 K": 0.318, "300 K": 0.349, "400 K": 0.391, "500 K": 0.415, "600 K": 0.431}, "vibrational_entropy_at_300_k_j_per_k_and_mole_of_atoms": 20.1, "zero_point_energy_mev_per_atom": 71.2}, "vibrations": {"method": "Our sums over the same harmonic r²SCAN+rVV10 modes and Allen–Feldman diffusivities of our DFT code, with the cells pooled. A participation ratio is 1 where all atoms share a mode's energy equally.", "known_error": "They weren't checked against measurements. In four cells of various glasses, VASP's wavenumbers agreed within about 5 cm⁻¹ (root mean square). So small a cell describes the lowest band poorly, and overstates a localised mode's participation ratio.", "columns": ["per cent of the modes", "their mean diffusivity in mm²/s", "per cent of the conductivity at 300 K", "their mean participation ratio at Γ", "per cent of the infrared intensity at Γ, by the Born charges of every cell"], "by_wavenumber_per_cm": {"0 to 100": [10.3, 0.486, 22.5, 0.25, 0.8], "100 to 200": [18.0, 0.319, 25.1, 0.35, 4.4], "200 to 300": [16.5, 0.266, 17.8, 0.39, 9.9], "300 to 400": [14.2, 0.236, 12.2, 0.35, 17.3], "400 to 500": [12.2, 0.208, 8.0, 0.27, 15.6], "500 to 600": [8.3, 0.224, 4.9, 0.2, 16.2], "600 to 700": [7.0, 0.282, 4.2, 0.22, 16.1], "700 to 800": [5.2, 0.337, 3.0, 0.23, 10.8], "800 to 900": [4.8, 0.287, 1.8, 0.17, 6.6], "900 to 1000": [3.0, 0.114, 0.4, 0.09, 1.9], "1000 to 1100": [0.6, 0.005, 0.0, 0.02, 0.3]}}, "dielectric_response": {"method": "Perturbation theory in r²SCAN+rVV10 by our DFT code, on a shifted 2×2×2 mesh, with the ions' part from the harmonic modes at Γ. One soft mode can dominate that part in a cell, so these are medians over every cell.", "known_error": "These weren't themselves checked against measurements. In 356 oxide cells both constants were a median 2% above those of a method in VASP, whose static constant erred by about 25% against measured oxides. That one was 1.6 to 1.8 times too high for five of nine films with much La or Zr, and only 0.4 to 0.6 of the four highest measured constants, those of Nb₂O₅, SrTa₂O₆, LaLuO₃ and a bismuth borate.", "electronic_dielectric_constant": 4.24, "static_dielectric_constant": 17.8, "mean_born_charges_e": {"Hf": 5.27, "Nb": 5.64, "O": -2.34, "W": 5.69, "Zr": 5.32}}, "run_times": ["r²SCAN+rVV10 relaxation, perturbation theory with a field and Allen–Feldman sums in our DFT code, 6 runs (100 to 103 atoms): 654 to 1,842 s each on 16 vCPUs (AMD EPYC)."]}